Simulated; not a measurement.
{"formula": "KNpTaO6", "space_group": "Imma", "property": "Bader charges", "method": {"name": "r²SCAN+U (U = 1 eV on Np), with Bader's analysis of the density", "program": "our DFT code", "known_error": "In our tests on over 100 crystals, our DFT code's and VASP's mean charges of an element differed by 0.01 e in the median, and by about 0.3 e at most, in perchlorates, where our DFT code's match a calculation with all the electrons."}, "notes": ["Sites are numbered by element in the order of the structure's list, and are given only where an element's atoms differ by 0.05 e or more.", "A Bader charge is not an oxidation state: in a salt it's usually smaller, and in an alloy it also counts how the atoms share the space.", "Our own script averages the atoms' charges, and gives any maximum of the density on a bond between two like atoms of a non-metal or metalloid to those atoms.", "The values leave out spin–orbit coupling.", "The remaining notes are on the crystal's structure and ground state.", "The ground state's moments on neptunium are the spins alone, without the orbital moments that spin–orbit coupling brings. The real moments on neptunium, and their order, may be quite different, or they may vanish.", "With spin–orbit coupling a gap in r²SCAN+U is usually too narrow, so it needn't be nearer the real one than the gap without.", "r²SCAN+U can choose the wrong magnetic order, or give one to a crystal that really has none."], "caution": "The crystal's structure or ground state is in some doubt; see the notes after the results.", "values": {"mean_charges_e": {"K": 0.93, "Np": 2.9, "Ta": 3.07, "O": -1.15}, "charges_of_unlike_sites_e": {"O1": -1.26, "O2": -1.07, "O3": -1.14}, "mean_basin_volumes_Å3": {"K": 24.5, "Np": 14.0, "Ta": 9.0, "O": 16.6}}, "structure": {"cell": {"a": 7.405, "b": 7.777, "c": 10.661}, "sites": [["K", "4e", 0, 0.25, 0.5776], ["Np", "4a", 0, 0, 0], ["Ta", "4c", 0.25, 0.25, 0.25], ["O", "4e", 0, 0.25, 0.3073], ["O", "4e", 0, 0.25, 0.9271], ["O", "16j", 0.1977, 0.068, 0.1239]], "relaxed_in": "r²SCAN+U (U = 1 eV on Np)", "starting_structure": "a calculated one from the Alexandria database"}, "ground_state": {"method": "r²SCAN+U", "program": "our DFT code", "energy_above_hull_meV_per_atom": 68, "magnetic_order": "antiferromagnetic"}, "notes_on_the_results": {"notes": ["The basins leave out 4% of the cell, where the density is under 0.001 electrons per bohr³.", "The remaining notes are on the crystal's structure and ground state.", "The ground state's band edges weren't searched for again with spin–orbit coupling, so its gap with that may be too wide."]}, "run_times": {"this_property": ["Our DFT code, r²SCAN+U single point with Bader charges (36 atoms, 64 k-points, spin-polarised): 27 s on 16 vCPUs (AMD EPYC)."]}}